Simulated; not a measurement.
{"formula": "CaLaAl3O7", "space_group": "P2_1", "property": "Seebeck coefficient against doping and temperature", "of": {"carriers": "electrons"}, "method": {"name": "Boltzmann equation at a constant relaxation time, on HSE06's bands with spin–orbit coupling, as our own script fitted them to its levels and r²SCAN's", "program": "The DFT code and BoltzTraP2 26.3.1", "known_error": "In our only tests with gaps over 1 eV in r²SCAN, on three oxides and TiCoSb, whose gaps reach 2.2 eV, it fell short of all 14 measured coefficients, typically by a third."}, "notes": ["BoltzTraP2 interpolated the bands from 112 k-points that symmetry leaves distinct, and misses further points near the edges by about 3 meV.", "Each mass is that of one parabolic band with as many electrons and the same conductivity or Seebeck coefficient.", "The values without an axis are for grains of all orientations side by side. In so low a symmetry the axes are the conductivity's principal ones, which are found anew at each doping and temperature.", "While one sign of carrier conducts, the coefficient depends on how the relaxation time changes with energy, and not on its length. The second set of values has scattering in proportion to the density of states, which in doped crystals missed measurements by more, nearly always falling short, and sometimes had the wrong sign.", "The highest power factor is sought among the dopings of 10¹⁷ to 10²¹ per cm³ that give the coefficient the carriers' own sign, and leave the Fermi level within 0.5 eV of the gap.", "Doping only moves the Fermi level in the static crystal's bands, which is crude at 10²¹ per cm³. Phonon drag and polarons are left out, and whether the crystal can be so doped or so heated isn't calculated.", "The remaining notes are on the crystal's structure and ground state.", "The gap in r²SCAN is typically 20 to 30% too narrow, by our tests."], "caution": "Some of these results are doubtful; see the notes after them.", "structure": {"cell": {"a": 5.158, "b": 7.807, "c": 7.796, "beta": 90.33}, "sites": [["Ca", "2a", 0.0209, 0, 0.4196], ["La", "2a", 0.0043, 0.6762, 0.0959], ["Al", "2a", 0.4636, 0.194, 0.5991], ["Al", "2a", 0.4579, 0.4813, 0.8853], ["Al", "2a", 0.5007, 0.8364, 0.757], ["O", "2a", 0.2064, 0.9734, 0.1057], ["O", "2a", 0.2004, 0.6922, 0.3877], ["O", "2a", 0.3109, 1.0043, 0.6728], ["O", "2a", 0.298, 0.4148, 0.0762], ["O", "2a", 0.3174, 0.233, 0.4002], ["O", "2a", 0.3061, 0.6799, 0.8534], ["O", "2a", 0.3183, 0.3487, 0.7311]], "relaxed_in": "r²SCAN", "starting_structure": "a calculated one from the Materials Project"}, "values": {"net_doping_per_cm3": [1e+18, 1e+19, 1e+20, 1e+21], "seebeck_coefficient_microvolt_per_K": {"300 K": [-408, -217, -71, null], "600 K": [-497, -301, -124, null], "900 K": [-549, -352, -166, null]}, "seebeck_coefficient_with_scattering_by_density_of_states_microvolt_per_K": {"300 K": [-356, -173, -46, null], "600 K": [-447, -252, -83, null], "900 K": [-494, -298, -113, null]}, "seebeck_coefficient_by_axis_microvolt_per_K": {"best conducting": {"300 K": [-411, -219, -68, null], "600 K": [-497, -301, -126, null], "900 K": [-554, -358, -178, null]}, "second": {"300 K": [-408, -218, -73, null], "600 K": [-498, -302, -124, null], "900 K": [-547, -350, -162, null]}, "third": {"300 K": [-404, -213, -72, null], "600 K": [-495, -299, -122, null], "900 K": [-544, -347, -158, null]}}, "conductivity_over_relaxation_time_1e18_per_ohm_m_s": {"300 K": [0.054, 0.54, 5.2, null], "600 K": [0.052, 0.52, 5.0, null], "900 K": [0.049, 0.49, 4.6, null]}, "conductivity_over_relaxation_time_by_axis_1e18_per_ohm_m_s": {"best conducting": {"300 K": [0.059, 0.59, 5.6, null], "600 K": [0.057, 0.57, 5.4, null], "900 K": [0.054, 0.54, 5.1, null]}, "second": {"300 K": [0.053, 0.53, 5.2, null], "600 K": [0.052, 0.51, 5.0, null], "900 K": [0.048, 0.48, 4.5, null]}, "third": {"300 K": [0.052, 0.51, 4.8, null], "600 K": [0.049, 0.48, 4.6, null], "900 K": [0.045, 0.45, 4.2, null]}}, "fermi_level_above_the_conduction_band_bottom_eV": {"300 K": [-0.06, 0.01, 0.15, null], "600 K": [-0.17, -0.04, 0.13, null], "900 K": [-0.31, -0.12, 0.1, null]}, "conductivity_mass_in_electron_masses": {"300 K": [0.52, 0.52, 0.54, null], "600 K": [0.54, 0.54, 0.57, null], "900 K": [0.57, 0.58, 0.61, null]}, "seebeck_mass_in_electron_masses": {"300 K": [0.51, 0.52, 0.53, null], "600 K": [0.51, 0.51, 0.51, null], "900 K": [0.51, 0.51, 0.51, null]}, "highest_power_factor_over_relaxation_time_1e10_W_per_m_K2_s": {"300 K": 3.0, "600 K": 7.8, "900 K": 13}, "doping_at_that_power_factor_per_cm3": {"300 K": 3e+19, "600 K": 7e+19, "900 K": 1e+20}, "seebeck_coefficient_at_that_power_factor_microvolt_per_K": {"300 K": -130, "600 K": -145, "900 K": -153}, "gap_of_these_bands_eV": 5.99}, "ground_state": {"method": "r²SCAN", "program": "dft", "energy_above_hull_meV_per_atom": 10, "magnetic_order": "none"}, "notes_on_the_results": {"notes": ["The bands are r²SCAN's, corrected by a fit to HSE06's own levels at 51 k-points. Near the edges the fit misses a point that is left out of it by about 14 meV, on average.", "The bands have a gap of 5.99 eV, against a gap of 5.02 eV in r²SCAN with spin–orbit coupling. HSE06 places f bands only roughly, so these results would be unreliable if the narrow f bands of La lay near a band edge, which this calculation doesn't tell.", "Within 0.3 eV of their bottom, the conduction bands have minima at Γ (one valley).", "A null Seebeck coefficient at one doping is where the Fermi level would lie over 0.5 eV beyond the gap, which wasn't calculated."]}, "run_times": {"this_property": ["r²SCAN+SOC single point with band energies, 5 runs (24 atoms, 36 k-points): from 25 s (bands at 9 k-points) to 75 s (bands at 74 k-points) on 16 vCPUs (AMD EPYC), summing to 3.7 min.", "Gaussian-process model of a hybrid's correction to the bands, 4 runs: 1 to 3 s each on 4 vCPUs (Intel Xeon), summing to 8 s.", "HSE06+SOC single point with band energies, 4 runs (24 atoms, 16 k-points, light settings): from 2.1 min (bands at 9 k-points) to 2.5 min (bands at 12 k-points) on 32 vCPUs (AMD EPYC), summing to 9.6 min.", "BoltzTraP2, band interpolation and Boltzmann transport (24 atoms, 38 bands, 112 irreducible k-points): 9 s on 4 vCPUs (Intel Xeon).", "BoltzTraP2, band interpolation and search for valleys (24 atoms, 38 bands, 112 irreducible k-points): 3 s on 4 vCPUs (Intel Xeon).", "Together these used 6.1 vCPU-hours."]}}